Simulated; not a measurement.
{"formula": "B2S2O9", "space_group": "C2", "property": "effective masses", "method": {"name": "r²SCAN+rVV10 without spin–orbit coupling or phonons, as the bare bands' conductivity masses, averaged over each edge's carriers at 300 K", "program": "The DFT code and BoltzTraP2 26.3.1"}, "notes": ["The layers lie in the ab plane.", "A carrier's mass is the harmonic mean over directions.", "The distance to the next band is the least at one k-point, among the states within 0.1 eV of the edge.", "Coordinates of k are in the reciprocal axes of the conventional cell.", "The remaining notes are on the crystal's structure and ground state.", "The gap in r²SCAN+rVV10 is typically 20 to 30% too narrow, by our tests."], "caution": "Some of these results are doubtful; see the notes after them.", "values": {"electron_mass_mₑ": 0.65, "electron_masses_by_direction_mₑ": {"normal to the bc plane": 0.59, "along b": 0.68, "along c": 0.71}, "electron_mass_within_layers_mₑ": 0.63, "electron_density_of_states_mass_mₑ": 0.64, "effective_density_of_conduction_states_at_300_K_per_cm3": 1.3e+19, "conduction_bottom_at": "Γ", "distance_to_the_next_conduction_band_eV": 0.84, "hole_mass_mₑ": 3.8, "hole_masses_by_direction_mₑ": {"at 8° from c": 2.5, "along b": 4.8, "at 8° from the normal to the bc plane": 5.3}, "hole_mass_within_layers_mₑ": 4.9, "hole_density_of_states_mass_mₑ": 5.5, "effective_density_of_valence_states_at_300_K_per_cm3": 3.3e+20, "valence_top_at": "near k = (1, 0.31, 0)", "distance_to_the_next_valence_band_eV": 0.05}, "structure": {"cell": {"a": 7.769, "b": 4.151, "c": 8.459, "beta": 95.16}, "sites": [["B", "4c", 0.0019, 0, 0.8536], ["S", "4c", 0.1679, 0.4986, 0.7291], ["O", "2a", 0, 0.8552, 0], ["O", "4c", 0.0361, 0.7659, 0.7253], ["O", "4c", 0.1321, 0.2671, 0.8615], ["O", "4c", 0.166, 0.1614, 0.208], ["O", "4c", 0.1685, 0.3501, 0.5798]], "relaxed_in": "r²SCAN+rVV10", "starting_structure": "a calculated one from the Materials Project"}, "ground_state": {"method": "r²SCAN+rVV10", "program": "dft", "energy_above_hull_meV_per_atom": 0, "magnetic_order": "none"}, "notes_on_the_results": {"on_the_method": {"known_error": "We have no test on bands as narrow as its holes', whose masses depend strongly on the functional, and whose real carriers often hop as small polarons, while in our tests the electrons' masses of 12 semiconductors were 8% off HSE06's."}}, "run_times": {"this_property": ["r²SCAN+rVV10 single point with band energies, 5 runs (13 atoms, 72 k-points): from 9 s (bands at 117 k-points) to 20 s (bands at 320 k-points) on 16 vCPUs, summing to 67 s.", "r²SCAN+rVV10 single point with band energies (13 atoms, 72 k-points, bands at 1 k-point): 11 s on 4 vCPUs (AMD EPYC).", "BoltzTraP2, band interpolation and Boltzmann transport (13 atoms, 5 bands, 520 irreducible k-points): 9 s on 4 vCPUs (AMD EPYC).", "Together these used 19 vCPU-minutes."]}}